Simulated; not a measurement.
{"formula": "TlCeCdTe3", "space_group": "Cmcm", "property": "Bader charges", "method": {"name": "r²SCAN+rVV10, with Bader's analysis of the density", "program": "our DFT code", "known_error": "In our tests on over 100 crystals, our DFT code's and VASP's mean charges of an element differed by 0.01 e in the median, and by about 0.3 e at most, in perchlorates, where our DFT code's match a calculation with all the electrons."}, "notes": ["A Bader charge is not an oxidation state: in a salt it's usually smaller, and in an alloy it also counts how the atoms share the space.", "Our own script averages the atoms' charges, and gives any maximum of the density on a bond between two like atoms of a non-metal or metalloid to those atoms.", "The values leave out spin–orbit coupling.", "The remaining notes are on the crystal's structure and ground state.", "r²SCAN leaves the 4f electron of trivalent Ce at the Fermi level, which can make an insulator a metal. A partly filled 4f shell has several states in r²SCAN, and a calculation can end in one that is up to 0.1 eV per atom above the lowest.", "r²SCAN+rVV10 can choose the wrong magnetic order, or give one to a crystal that really has none."], "caution": "The crystal's structure or ground state is in some doubt; see the notes after the results.", "structure": {"cell": {"a": 4.562, "b": 15.11, "c": 11.952}, "sites": [["Tl", "4c", 0, 0.2414, 0.25], ["Ce", "4a", 0, 0, 0], ["Cd", "4c", 0, 0.5337, 0.25], ["Te", "4c", 0, 0.9177, 0.25], ["Te", "8f", 0, 0.3588, 0.5588]], "relaxed_in": "r²SCAN+rVV10", "starting_structure": "a calculated one from the Open Quantum Materials Database"}, "values": {"mean_charges_e": {"Tl": 0.53, "Ce": 1.68, "Cd": 0.44, "Te": -0.89}, "mean_basin_volumes_Å3": {"Tl": 32.1, "Ce": 22.6, "Cd": 22.0, "Te": 43.1}}, "ground_state": {"method": "r²SCAN+rVV10", "program": "our DFT code", "energy_above_hull_meV_per_atom": 16, "magnetic_order": "antiferromagnetic"}, "notes_on_the_results": {"notes": ["The remaining notes are on the crystal's structure and ground state.", "Beside the open 4f shell of trivalent Ce, the gap in r²SCAN+rVV10 usually opens at the 4f levels, and one of this size was typically a third of HSE06's in our tests."]}, "run_times": {"this_property": ["Our DFT code, r²SCAN+rVV10 single point with Bader charges (24 atoms, 48 k-points, spin-polarised): 4.6 min on 16 vCPUs (Intel Xeon)."]}}